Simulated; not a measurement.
{"material": "amorphous Al₀.₈La₀.₂O₁.₅ on Ge", "family": "amorphous insulators on silicon, germanium and other cubic channels", "design": {"channel": "Ge", "host": "Al", "guest": "La", "share": 0.2, "nitrogen": 0}, "what": "band alignment of amorphous Al₀.₈La₀.₂O₁.₅ and Ge(001), as the mean of 10 stacks", "method": "A stack is periodic, with two abrupt interfaces on Ge(001), and has no native oxide, interlayer or hydrogen. No fixed charge is added. The insulator has just enough extra anions to take the electrons of the faces' cut bonds. The insulator was melted and quenched between the faces by the learned potential PET-MAD, with every mass set to 25 u, under restraints that keep the channel whole, its back bonds free of anions, the anions apart and the film unpolarised. Then r²SCAN relaxed it for up to about eight steps at one k-point, with the channel's inner planes held, and lined up the two sides by the potentials at their atoms. The insulator's edges are medians over 6 cells of the glass alone, which PET-MAD quenched and r²SCAN relaxed. They are from PBE0 with 1/ε∞ of exact exchange, in one snapshot of PET-MAD's zero-point and 300 K vibrations. The channel's edges are HSE06's at r²SCAN's lattice, with the valence edge raised as spin–orbit coupling raises r²SCAN's. The code is our DFT code, but for the channel's lattice and spin–orbit shift and the glass's ε∞, which are VASP's. VASP is version 6.6.1, in our patched build r9 for the channel, and our patched build r10 for the permittivity. Stacks and cells of the glass are tested by their structures, with limits of our own, and those that fail are left out of the means. A stack fails if no chain of bonds leads through its insulator, if it holds a molecule of N₂, or if it partly crystallised. A cell of the glass fails for either of the last two reasons, and also counts as partly crystallised if neighbouring cations' bond-order vectors q₆ overlap by over 0.5 on average. One with a bond between two anions is also run in r²SCAN on 2×2×2 k-points, and fails unless it has a gap of at least 0.5 eV there. Any that fail several tests are counted under only one. The method's own check against measurements was made without these tests. PET-MAD gives forces in two ways, as the gradient of its energy and by a quicker direct prediction, which needn't agree with it. The glass alone was quenched with the gradient. The stacks, and the glasses in the method's own check against measurements, were quenched with the direct forces. On average, the middles of the stacks' films are 96% as dense as the glass. In 1 of the 10 stacks that count, the potential bends inside the channel as if that had lost electrons to the film. The optical permittivity is from r²SCAN in VASP.", "check_against_measurements": {"summary": "This method failed its check, against internal photoemission from one group on 12 channels and photoemission from seven groups on silicon. Between channels, a change in the insulator's conduction edge over the channel's valence edge was 0.68 eV off (root mean square), where 0.5 was allowed and predicting no change gives 0.70. A change of insulator was 0.69 eV off for electrons, against 0.64, and 0.87 for holes, against 0.92. Without silica, both were about twice as far off as predicting no change. Against internal photoemission, the conduction edges of insulators other than silica lay 0.5 eV too low on silicon, on average, and 0.5 eV too high on germanium. Barriers for holes were 0.7 eV too high on average, and Al₂O₃'s and HfO₂'s on silicon 0.9 to 2.3 eV too high. Nine of the alloy channels weren't compared, SiGe among them. The channel's gap, which the barrier for electrons subtracts, is unchecked, as are the density, the permittivity and the bonds.", "properties": {}}, "caveats": ["The potential feels no long-range field, and it sets where the ions near the interface end up, and so the interface's dipole. Melting eight pairs again in r²SCAN moved their mean barriers by up to 0.7 eV, and the standard errors leave that out.", "A stack has a gap if r²SCAN gives it over 0.3 eV at its one k-point. The others are averaged in, and the mean is unsound if they are the majority.", "By our own rule, a cell is partly crystallised if its cations' strongest Bragg peak is over half a perfect crystal's. Glassy ones have 0.15 to 0.4 of it, and some lie between.", "The hybrid's gaps of these glasses can miss those of real films by about 2 eV either way. Silica's is 9.9 eV against a measured 8.9 (Afanas'ev and Stesmans, 2000)."], "against_photoemission": "This very pair wasn't compared. In the check's Al₂O₃ on Ge, the insulator's conduction edge over the channel's valence edge is 0.58 eV above one group's measured value, and the barrier for holes is 0.48 eV above what follows from that group's gap of the insulator. This design may miss by another amount.", "percent_of_stacks_with_a_gap": 90.0, "channel_gap_ev": 0.618, "values": {"electron_barrier_ev": 2.768, "hole_barrier_ev": 3.329, "insulator_gap_ev": 6.714, "density_g_cm3": 3.713, "optical_permittivity": 2.93}, "standard_errors_of_sampling": {"electron_barrier_ev": 0.113, "hole_barrier_ev": 0.104, "insulator_gap_ev": 0.047, "density_g_cm3": 0.032, "optical_permittivity": 0.02}, "standard_deviation_between_stacks_ev": 0.311, "with_the_glass_edges_from": {"r2scan": {"electron_barrier_ev": 1.996, "hole_barrier_ev": 1.68}, "hse06": {"electron_barrier_ev": 2.274, "hole_barrier_ev": 2.475}, "dielectric_dependent_pbe0_at_rest": {"electron_barrier_ev": 2.913, "hole_barrier_ev": 3.476}}, "tests_of_the_structures": {"stacks": {"calculated": 10, "passed": 10}, "cells_of_the_glass": {"calculated": 6, "passed": 6}}, "definitions": "The barrier for holes is the channel's valence edge less the insulator's, and that for electrons is the insulator's conduction edge less the channel's. By our own rule, the glass's valence edge passes over one filled level for every 20 anions, which in oxides usually puts it 0.2 to 0.7 eV under the highest, and with nitrogen can put it further. Its conduction edge passes over up to as many empty levels that are spread over fewer than ten atoms.", "run_times": ["r²SCAN and HSE06 on the channel's crystal in our DFT code (8 atoms): 44 s on 16 vCPUs (Intel Xeon).", "melt and quench of the insulator on the channel with PET-MAD, 10 runs (244 atoms): 980 to 1,365 s each on 16 vCPUs (AMD EPYC).", "r²SCAN relaxation of the stack in our DFT code, 10 runs (244 atoms): 279 to 849 s each on 16 vCPUs (AMD EPYC, Intel Xeon).", "melt, quench and vibrations of the glass with PET-MAD, on its energy's gradient, 6 runs (115 atoms): 4,424 to 4,764 s each on 4 vCPUs (AMD EPYC).", "r²SCAN relaxation of the glass in our DFT code, 6 runs (115 atoms): 152 to 346 s each on 16 vCPUs (Intel Xeon).", "levels of the glass in our DFT code, once with HSE06 and twice with dielectric-dependent PBE0, 6 runs (115 atoms): 181 to 581 s each on 16 vCPUs (AMD EPYC, Intel Xeon)."]}